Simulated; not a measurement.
{"title": "Cl₂ breaking its Cl–Cl bond, on bare Ni(100)", "sort": "an etchant's dissociation", "process": "chemical etching, by neutral molecules or atoms in a vacuum, with no ions, light or solvent", "equation": "the surface + Cl₂(g) → 2 Cl (each on 4 Ni)", "notation": "A star marks an atom that is bound to the rest of the solid, a dot a dangling bond, and (g) one molecule or atom in the gas.", "surface": "bare Ni(100).", "molecules": ["Cl₂, chlorine"], "series": [{"series": "A molecule breaks one of its bonds on a bare surface (the surface: bare Ni(100))", "what_changes": "the etchant", "here": "Cl₂"}, {"series": "A molecule breaks one of its bonds on a bare surface (the etchant: Cl₂)", "what_changes": "the surface and its site", "here": "bare Ni(100)"}], "method": {"slab": "The slab was cut from the bulk crystal, with 4 atomic layers. The lowest 2 are held at the bulk's places. For this record DFT relaxed all but the 32 held atoms of the slab's 64 (Ni₆₄), in a periodic cell of 9.80 by 9.80 Å at 90° (0.96 nm²) that is 22.5 Å high.", "dft": "Plane-wave PAW DFT, with a cutoff of 510 eV (around which the plane waves fade out), a 3×3 mesh of k-points centred on Γ, Gaussian smearing of 0.2 eV and a dipole correction. Each gas is one molecule in a box, at the same cutoff. Structures were converged on r²SCAN+rVV10's own forces, to 0.03 eV/Å unless a doubt says otherwise, by our optimiser, in which a learned potential only chooses the next point. Each energy is then a single point with a search for lower electronic states, magnetic ones included. That search keeps the metal's magnetic order.", "search": "Paths were searched with the potential PET-MAD (PET-MAD-S 1.6, learned from r²SCAN without spin), with D3(BJ) added. From 3 choices of reacting atoms it relaxed 80 poses with the bonds half made, tried to climb from 16 of them to saddles, and drove the bonds from 10 other starts, and found 10 paths, repeats included. The choices were of these sorts: with only Cl drawn to Ni; with Cl drawn to Ni and Cl to Ni. One of the lowest paths was then tried in DFT. A lower path, or another reaction altogether, may exist. Any barrier between the gas and the path's start wasn't searched for in DFT. Beside those counts, a second search from 37 new starts, with another learned potential, offered DFT no further path. The lowest product was sought from poses of the whole gas, and then by 387 relaxations in another learned potential, with the fragments set down at random sites or as in like cases' products. DFT relaxed 3 of the forms that those searches gave. The times that are listed leave out those searches' runs on the potentials.", "zero_point_terms": "They are harmonic, from the vibrations of 3 atoms at and around the reacting bonds, with all the others held.", "warnings": "The optimiser's points go through the program's interface for dynamics, which can warn of a trajectory's energy whenever the search jumps to an unrelated structure. A real change of electronic state at a given structure shows against its single point, and is then listed as a doubt."}, "known_errors": ["This sort of step hasn't been checked against measurements. Where 17 saddles from the same search were set against experiments, mostly for small molecules on silicon and metals, r²SCAN+rVV10's energy from the gas was off by 0.38 eV on average (70% of their mean size), and too low in 16. In a related check of 14 measured bonds of H, O, Cl and I atoms to metals, r²SCAN+rVV10 overbound by a mean 12% (28% in the four with a halogen), where RPBE erred by 5%.", "In a random 44 steps with a whole barrier, a harder search from another seed moved that by a mean 0.04 eV (3%), and lowered no highest saddle by over 0.05 eV, but in two it found only a barrier 0.3 or 0.5 eV (5 or 48%) higher. Of eight with a partial or stray path, it lowered one by 1.05 eV (75% of those barriers' mean). Of 11 with no barrier, it gave a saddle in one. ", "Energies are electronic ones, extrapolated to no smearing, with no zero-point, thermal or entropy terms and no spin–orbit coupling. They hold for this slab and coverage, and the slab's size wasn't varied for this case."], "reacting_bonds": {"mechanism_searched": "One Cl–Cl bond parts. The halves were drawn towards open atoms of the surface, but are free to end anywhere, or to part further.", "site_and_mechanism": "with only Cl drawn to Ni", "bonds_to_break": ["Cl65–Cl66"], "pairs_that_the_search_drew_together": ["Ni49–Cl65"]}, "outcome": "No barrier was found along this path. DFT followed it downhill to the reacted state. It starts 0.31 eV below the reactants apart, with the gas's nearest atom 3.4 Å from one of the surface's. The lowest product found is another form of 2 Cl (each on 4 Ni).", "values": [{"quantity": "barrier from the path's start to its end", "definition": "No saddle was found, in r²SCAN+rVV10. The other methods didn't test that.", "eV": {"r²SCAN+rVV10": 0.0}}, {"quantity": "reaction energy", "definition": "The energy of the path's end less that of the reactants apart. It's negative where the step releases energy. The product is the minimum in which this path ends, and may not be the lowest.", "eV": {"r²SCAN+rVV10": -5.91, "rev-vdW-DF2": -4.94, "RPBE": -3.96}, "zero_point_term_to_add_eV": {"r²SCAN+rVV10": 0.02}}, {"quantity": "reaction energy to the lowest product found", "definition": "The energy of the same bond's splitting, to the lowest product of a separate search over sites and conformers, which a learned potential proposed and DFT relaxed. No path to that product was calculated. This case's series take this value. In it Cl65 is bonded to Ni50, Ni62, Ni61 and Ni49; Cl66 is bonded to Ni57, Ni58, Ni53 and Ni54.", "eV": {"r²SCAN+rVV10": -5.98, "rev-vdW-DF2": -5.01, "RPBE": -4.03}}], "states": {"about": "All of these are r²SCAN+rVV10's, unless a key names another method. An atom's number is its place in the cell, and a bonded neighbour is any atom within about 1.3 times the sum of the covalent radii, which at a saddle can be a mere contact. Energies count from the surface before the step, with any arriving gas far away. Atoms' moments are Hirshfeld's. Where a molecule has no bound empty level, its LUMO is a state of its box. A d band's centre is taken from 10 eV below the Fermi level to 5 eV above. The dipole is the whole cell's, and is positive where its positive end is on top.", "in_order": [{"state": "the surface before the step", "is": "a minimum", "bonded_neighbours_Å": {"Ni49": "8 Ni at 2.41 to 2.45"}, "bader_charges_e": {"Ni49": -0.01}, "moments_muB": {"cell": 48.78, "Ni49": 0.77}, "work_function_eV": 5.03, "d_band_centres_from_the_fermi_level_eV": {"Ni49": -1.76}, "cell's_moment_by_method_muB": {"r²SCAN+rVV10": 48.8, "rev-vdW-DF2": 42.5, "RPBE": 43.7}, "dipole_e_Å": 0.0}, {"state": "the arriving gas", "is": "a molecule of Cl₂", "lengths_Å": {"Cl65–Cl66": 1.99}, "bonded_neighbours_Å": {"Cl65": "Cl66 1.99", "Cl66": "Cl65 1.99"}, "bader_charges_e": {"Cl65": 0.0, "Cl66": 0.0}, "homo_lumo_gap_eV": {"r²SCAN+rVV10": 3.47}}, {"state": "the path's start", "is": "no minimum, but the point from which DFT's free relaxation began, as the potential's search placed it", "energy_eV": -0.31, "lengths_Å": {"Cl65–Cl66": 2.02, "Ni49–Cl65": 3.4}}, {"state": "the path's end", "is": "a minimum", "energy_eV": -5.91, "lengths_Å": {"Cl65–Cl66": 3.69, "Ni49–Cl65": 2.39}, "bonded_neighbours_Å": {"Ni49": "Cl65 2.39, 8 Ni at 2.39 to 2.54", "Cl65": "Ni50 2.32, Ni54 2.39, Ni49 2.39, Ni53 2.42", "Cl66": "Ni60 2.32, Ni56 2.39, Ni57 2.39, Ni53 2.42"}, "bader_charges_e": {"Ni49": 0.14, "Cl65": -0.54, "Cl66": -0.54, "sum over the atoms from the gas": -1.09}, "moments_muB": {"cell": 48.93, "Ni49": 0.78, "Cl65": 0.08, "Cl66": 0.08}, "work_function_eV": 4.93, "dipole_e_Å": 0.06, "other_bonds_since_the_reactants": "Ni50–Cl65, Ni53–Cl65, Ni53–Cl66, Ni54–Cl65, Ni56–Cl66, Ni57–Cl66 and Ni60–Cl66 formed"}]}, "structures": {"about": "Positions in Å of the reacting groups and the atoms that hold them, with the vacuum along +z. The minima and saddles are r²SCAN+rVV10's. The slab is periodic in its plane, so two bonded atoms may be printed a cell apart.", "the path's start": "Ni49 4.90 4.90 11.20; Ni50 4.90 7.35 11.18; Ni53 7.36 4.90 11.18; Ni54 7.36 7.35 11.17; Ni56 7.35 2.45 11.17; Ni57 9.80 4.90 11.17; Ni60 9.80 2.45 11.17; Cl65 5.59 5.40 14.49; Cl66 7.20 5.63 15.70", "the path's end": "Ni49 4.86 4.87 11.23; Ni50 4.84 7.41 11.24; Ni53 7.35 4.90 11.25; Ni54 7.38 7.39 11.23; Ni56 7.32 2.41 11.23; Ni57 9.84 4.93 11.23; Ni60 9.86 2.39 11.24; Cl65 6.05 6.21 12.81; Cl66 8.66 3.59 12.81"}, "run_times": ["search for the step's paths with the learned potential PET-MAD and D3(BJ) (66 atoms): 652 s on 16 vCPUs (AMD EPYC).", "starts for a second search with the learned potential PET-MAD and D3(BJ) (66 atoms): 347 s on 8 vCPUs (AMD EPYC).", "searches for saddles and their ends with a learned potential, and not DFT (66 atoms): 12 s on one shared H100.", "r²SCAN+rVV10 relaxation, with the learned potential PET-MAD choosing the steps, 4 runs (64 to 66 atoms): 1,349 to 2,458 s each on 16 vCPUs (AMD EPYC 9755, Intel Xeon, Intel Xeon 6975P-C).", "r²SCAN+rVV10 single point, with a search for lower electronic states, 6 runs (64 to 66 atoms): 1,256 to 2,179 s each on 16 vCPUs (AMD EPYC 9755, Intel Xeon, Intel Xeon 6975P-C).", "r²SCAN+rVV10 relaxation of a molecule in the DFT code, with the learned potential PET-MAD choosing the steps (2 atoms): 10 s on 8 vCPUs (AMD EPYC).", "r²SCAN+rVV10 single point of a molecule in the DFT code, with a search for lower electronic states (2 atoms): 13 s on 8 vCPUs (AMD EPYC).", "r²SCAN+rVV10 search for saddles and their ends in the DFT code, with the learned potential PET-MAD choosing the steps (66 atoms): 6,286 s on 16 vCPUs (Intel Xeon).", "rev-vdW-DF2 single point, with a search for lower electronic states, 3 runs (64 to 66 atoms): 319 to 562 s each on 16 vCPUs (Intel Xeon, Intel Xeon 6975P-C, Intel Xeon Platinum 8259CL).", "RPBE single point, with a search for lower electronic states, 3 runs (64 to 66 atoms): 276 to 379 s each on 16 vCPUs (AMD EPYC 9755, Intel Xeon).", "rev-vdW-DF2 single point of a molecule in the DFT code, with a search for lower electronic states (2 atoms): 9 s on 8 vCPUs (AMD EPYC).", "RPBE single point of a molecule in the DFT code, with a search for lower electronic states (2 atoms): 5 s on 8 vCPUs (AMD EPYC).", "r²SCAN+rVV10 force constants by finite differences in the DFT code, 2 runs (64 to 66 atoms): 3,580 to 4,232 s each on 16 vCPUs (AMD EPYC 9755, Intel Xeon).", "r²SCAN+rVV10 force constants by finite differences in the DFT code (2 atoms): 23 s on 8 vCPUs (AMD EPYC)."]}